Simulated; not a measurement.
{"formula": "Rb2MnCl2F4", "space_group": "I4/mmm", "property": "magnetic ground state among collinear orders", "method": {"name": "r²SCAN+U (U = 1.7 eV on Mn)", "program": "dft", "known_error": "On oxides and halides with a U in our tests, it told rightly whether a magnet has a net moment or is an antiferromagnet in 158 of 184, missed measured ordered moments by 0.3 μB on average, and gave an order to 10 of 11 that really have none. Its competing phases and elements may have used any of our builds. Put on one zero, their energies agreed within 0.13 meV per atom in nine of ten, but about one magnetic run in fifty ended in another state."}, "notes": ["The moments are spins alone, and a site's is that within a sphere whose radius is about 0.4 of its atom's shortest bond.", "In our tests on five chlorides and bromides, the gap in r²SCAN with a U was up to 1.5 eV too narrow. We have tested no fluoride, whose gap may be several eV too narrow."], "caution": "Some of these results are doubtful; see the notes after them.", "values": {"magnetic_order": "antiferromagnetic", "kind_of_order_is_decided_in_this_method": true, "net_moment_μB_per_formula_unit": 0.0, "site_moments_μB": {"Mn": [2.59, -2.59], "Cl": [0.04, -0.04]}, "list_of_orders": [{"order": "the ground state's order (spins opposed in half of the Mn–Mn pairs at 6.22 Å and half at 6.65 Å)", "energy_meV_per_magnetic_atom": -1.2}, {"order": "spins opposed in all of the Mn–Mn pairs at 6.22 Å and none at 6.65 Å", "energy_meV_per_magnetic_atom": -0.8}, {"order": "spins opposed in half of the Mn–Mn pairs at 6.22 Å and all at 6.65 Å", "energy_meV_per_magnetic_atom": -0.4}, {"order": "parallel spins", "energy_meV_per_magnetic_atom": 0}]}, "structure": {"cell": {"a": 6.646, "c": 8.154}, "sites": [["Rb", "4d", 0, 0.5, 0.25], ["Mn", "2a", 0, 0, 0], ["Cl", "4e", 0, 0, 0.2809], ["F", "8h", 0.193, 0.193, 0]], "relaxed_in": "r²SCAN+U (U = 1.7 eV on Mn)", "starting_structure": "a calculated one, made by putting other elements into a structure from the Materials Project or the Crystallography Open Database and relaxing it with the learned potential PET-OMat"}, "ground_state": {"method": "r²SCAN+U", "program": "dft", "energy_above_hull_meV_per_atom": 23}, "notes_on_the_results": {"notes": ["By their coarse meshes of k-points, the list's energies can be several meV off.", "Spins are opposed in half of the Mn–Mn pairs at 6.22 Å and in half at 6.65 Å. The spins form alternating (101) layers, 5.2 Å apart. With its spins parallel, the net moment is 3.00 μB per formula unit, which counts the spin outside the spheres too.", "This is the lowest state found from five collinear starts. The list's distances and energies, per Mn, are from rougher runs with fewer k-points, on the structure relaxed from parallel spins. With the full k-points, and relaxed only where that promised a gain, this state lies 1.1 meV per Mn below parallel spins. Relaxing this order promised next to no gain, so its structure is the one to which the parallel start relaxed. The list leaves out the state without moments, which lies at +3464."]}}